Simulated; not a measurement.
{"formula": "SrBi2Ta2O9", "space_group": "Cmc2_1", "property": "barrier to an ion's migration", "of": {"ion": "Sr", "charge": 2, "mechanism": "vacancy", "path": "the easiest"}, "method": {"name": "HSE06 in a supercell, on paths from nudged elastic bands in the learned potential PET-MAD", "program": "The DFT code, with UPET 0.3.1 and ASE 3.30 for the paths"}, "notes": ["The barrier is the least energy, above the lowest form of one isolated vacancy, at which the hops that were found join into an endless path. The energy to make the vacancy, its binding to other defects, and zero-point motion are left out.", "The supercell has 112 atoms and repeats every 7.9 Å, with the crystal's lattice held. The vacancy is made by removing Sr²⁺, against a uniform background charge, so no polaron goes with it. The lattice is r²SCAN's, and HSE06's own could give another barrier. The potential has no notion of charge, so its own energies may be those of another charge.", "The potential's own values and the size corrections come from structures that the learned potential PET-MAD relaxed and DFT didn't. The potential was trained on r²SCAN, and has no notion of charge.", "Each energy has its own size correction, for the strain between the defect and its periodic copies, which the potential finds in a cell of 224 atoms. By a sum over point charges, the charge's interaction with its copies makes the barrier too high by about 3.4 eV divided by the static permittivity, which wasn't calculated.", "HSE06 samples the supercell's whole zone with one special k-point.", "The search follows a limited number of forms and hops, and can miss a lower path.", "Fixed settings of the search for hops, unless a run says otherwise: BFGS relaxes the defect's forms to 0.015 eV/Å or for 150 steps, whichever comes first. A band starts with 5 to 9 images between its ends, and has springs of 1 eV/Å² and the improved tangent. FIRE moves it to 0.3 eV/Å or for 25 steps, and then, with its top image climbing and looser limits for the others, to 0.04 eV/Å or for 80 steps. A band that passes a resting place is split there. A top image that hasn't settled is then moved on its own, by BFGS. A hop is given up if its ends relax to other places, if over 0.12 eV/Å is left on its top image, or if an atom jumps over 2.2 Å between images. In a larger cell BFGS relaxes each form and saddle to 0.01 eV/Å or for 110 steps, with a saddle kept from moving along its band. Any band still running 120 minutes into the search is stopped, and so is any relaxation at 180 minutes.", "Fixed settings of DFT's correction of a hop: it takes up to 10 quasi-Newton steps, which start from the potential's force constants and move no atom over 0.2 Å. They end once the next is predicted to change the energy by under 0.02 eV, or 0.06 after the last that is allowed, and that change is added. A saddle whose first forces reach 0.15 eV/Å (rms) is also tested by a step off it, if any step is left. HSE06 takes its own such steps after the semilocal functional's, from that one's geometry and force constants wherever it has settled the cell.", "The values leave out spin–orbit coupling."], "caution": "Some of these results are doubtful; see the notes after them.", "structure": {"cell": {"a": 25.135, "b": 5.552, "c": 5.558}, "sites": [["Sr", "4a", 0, 0.2479, 0], ["Bi", "8b", 0.1999, 0.2819, 0.0868], ["Ta", "8b", 0.0833, 0.2521, 0.497], ["O", "4a", 0, 0.2068, 0.4828], ["O", "8b", 0.0675, 0.491, 0.7453], ["O", "8b", 0.0836, 0.0133, 0.2252], ["O", "8b", 0.1567, 0.3169, 0.4772], ["O", "8b", 0.2502, 0.0203, 0.2955]], "relaxed_in": "r²SCAN", "starting_structure": "a measured one from the Crystallography Open Database"}, "values": {"barrier_eV": 4.06, "path_crosses_the_crystal": "along c", "hops_calculated_in_DFT": [{"between": "two Sr sites", "length_Å": 3.94, "direction": "along ⟨011⟩", "saddle_above_the_lowest_form_eV": 4.06}, {"between": "two Sr sites", "length_Å": 3.91, "direction": "along ⟨011⟩", "saddle_above_the_lowest_form_eV": 4.46}], "neighbours_of_the_moving_ion": {"at_the_limiting_saddle": "4 O at 2.28 to 2.34 Å and 4 Ta at 3.05 to 3.15 Å", "nearest_other_atom_there": "O at 3.06 Å", "nearest_O_there_had_they_not_moved": "1.55 to 2.28 Å", "nearest_O_when_it_is_on_its_lattice_site": "9 at 2.53 to 2.88 Å"}, "size_correction_in_the_barrier_eV": -0.22, "by_the_learned_potential_alone": {"barrier_eV": 4.11, "energies_along_the_limiting_hop_without_size_correction_eV": [0.0, 0.19, 1.01, 2.86, 4.34, 2.83, 0.97, 0.19, 0.01], "limiting_hop_bows_by_Å": 0.2}}, "ground_state": {"method": "r²SCAN", "program": "dft", "energy_above_hull_meV_per_atom": 0, "magnetic_order": "none"}, "notes_on_the_results": {"notes": ["For comparison, r²SCAN by the DFT code puts the limiting saddle 3.99 eV above the same form of the vacancy, with the same correction for the cell's size, where HSE06 has 4.06.", "On the vacancy as r²SCAN had relaxed it, HSE06 found forces of 0.17 eV/Å (rms), and took 1 step, which moved atoms by up to 0.07 Å. On the saddle as r²SCAN had relaxed it, HSE06 found forces of 0.19 eV/Å (rms), and took 2 steps, which moved atoms by up to 0.07 Å.", "The potential's own barrier is rough, as any over 3 eV is, since a potential learns few cells that are so squeezed.", "In the supercell the potential has 4.34 eV for the saddle that limits its own easiest path, and on the same structures, with no atom moved, a second potential, PET-OMat, has 4.03 eV.", "The remaining notes are on the crystal's structure and ground state.", "Without spin–orbit coupling, a wide gap in r²SCAN of an oxide of Bi is typically within about 10% of the measured edge of absorption."]}, "run_times": {"this_property": ["HSE06 single point, 11 runs: from 61 s (28 atoms, 15 k-points) to 8.1 min (111 atoms, 1 k-point, charged cell) on 16 vCPUs (AMD EPYC), summing to 67 min.", "r²SCAN single point, 7 runs: from 18 s (28 atoms, 15 k-points) to 72 s (111 atoms, 1 k-point, charged cell) on 4 vCPUs (AMD EPYC), summing to 7.2 min.", "The learned potential PET-MAD, relaxations and nudged elastic bands for a vacancy's hops (111 atoms, at least 2 paths, minima and saddles relaxed again with 223 atoms): 7.6 min on 16 vCPUs (AMD EPYC).", "The learned potential PET-MAD, finite-difference Hessian to precondition DFT's steps, 3 runs (111 atoms): 2.3 to 3.0 min each on 4 vCPUs (AMD EPYC), summing to 8.2 min.", "Together these used 21 vCPU-hours."]}}